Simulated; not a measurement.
{"formula": "BaAg2SnTe3Se", "space_group": "P1", "property": "electric field gradients and quadrupole couplings", "method": {"name": "r²SCAN+rVV10", "program": "dft", "known_error": "In our tests on 74 crystals, 83 quadrupole couplings of various elements lay typically 10% from the measured ones, and within 25% four times in five, though small ones can be far off."}, "notes": ["The gradients are for atoms at rest. Vzz is the tensor's principal value of largest size. A coupling is the size of eQVzz/h, for the isotope's tabulated quadrupole moment Q (Stone, IAEA, INDC(NDS)-0833, 2021). A site's number counts its element's sites in the structure's order.", "Spin–orbit coupling is left out, which can move the gradients at and beside Sn and Te. In our tests it moved some heavy elements' by next to nothing, and Bi's in Bi₂Se₃ by over half.", "The remaining notes are on the crystal's structure and ground state.", "r²SCAN+rVV10 puts Cu's and Ag's filled d levels too high, so such a compound's gap is typically 0.6 to 1.1 eV too narrow, and can close."], "caution": "The crystal's structure or ground state is in some doubt; see the notes after the results.", "structure": {"cell": {"a": 6.913, "b": 6.9, "c": 6.987, "alpha": 109.08, "beta": 115.9, "gamma": 102.51}, "sites": [["Ag", "1a", 0, 0, 0], ["Ag", "1a", 0.3768, 0.4158, 0.1493], ["Ba", "1a", 0.1834, 0.7509, 0.5073], ["Sn", "1a", 0.7131, 0.2148, 0.5096], ["Te", "1a", 0.1007, 0.5967, 0.916], ["Te", "1a", 0.3176, 0.267, 0.4892], ["Te", "1a", 0.6687, 0.2114, 0.0964], ["Se", "1a", 0.7298, 0.8581, 0.5378]], "relaxed_in": "r²SCAN+rVV10", "starting_structure": "a calculated one from the Open Quantum Materials Database"}, "values": {"sites": {"Ag1": {"Vzz_1e21_V_per_m2": -11.6, "asymmetry": 0.78}, "Ag2": {"Vzz_1e21_V_per_m2": -7.14, "asymmetry": 0.64}, "Ba": {"Vzz_1e21_V_per_m2": 2.21, "asymmetry": 0.8, "Vzz_axis": "at 46° to its shortest bond (to Se)", "isotope": "137Ba", "quadrupole_coupling_size_MHz": 12.6, "highest_NQR_line_MHz": 6.95}, "Sn": {"Vzz_1e21_V_per_m2": 2.1, "asymmetry": 0.69}, "Te1": {"Vzz_1e21_V_per_m2": 43.4, "asymmetry": 0.71}, "Te2": {"Vzz_1e21_V_per_m2": 37.0, "asymmetry": 0.61}, "Te3": {"Vzz_1e21_V_per_m2": 44.7, "asymmetry": 0.56}, "Se": {"Vzz_1e21_V_per_m2": 27.4, "asymmetry": 0.59}}}, "ground_state": {"method": "r²SCAN+rVV10", "program": "dft", "energy_above_hull_meV_per_atom": 40, "magnetic_order": "none"}, "notes_on_the_results": {"notes": ["The remaining notes are on the crystal's structure and ground state.", "The crystal's relaxation moved far from the starting structure."]}, "run_times": {"this_property": ["r²SCAN+rVV10 single point with electric field gradients (8 atoms, 180 k-points): 24 s on 16 vCPUs (AMD EPYC)."]}}